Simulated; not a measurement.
{"formula": "TmPO4", "space_group": "I4_1/amd", "property": "the electronic and static permittivities, Born charges and optical vibrations at Γ", "method": {"name": "the dielectric response, starting from the crystal as relaxed in HSEsol", "program": "our DFT code", "run_in": "HSEsol", "as_run": ["Our DFT code calculated the response to a field and the vibrations at Γ by perturbation theory in HSEsol, for the relaxed crystal."], "by_quantity": ["birefringence: HSEsol, of the electrons alone, at long wavelengths; in size", "refractive index: HSEsol, of the electrons alone, at long wavelengths"], "in_general": "Perturbation theory gives the electronic permittivity and, except in most magnets, the Born charges. Where it can't take the ground state's functional, another stands in. Harmonic vibrations give the ions' part. Against measurements, r²SCAN's electronic permittivity was typically 5% off (HSE06's 2%), at worst 31% high or 66% low, and the top frequency 3%. Across 120 crystals, r²SCAN's static permittivity was typically 4% off below 20, and 21% above. Our DFT code gives the electrons' response and force constants. A repeat uses VASP. Our own scripts take slopes where runs give only forces or Berry phases, impose symmetry and sum rules, find the modes, and apply Gonze and Lee's formulas.", "caveats": ["Our PAW files hold the 4f electrons of Tm in the core, as those of a trivalent ion, so its 4f moments and levels are left out unless a method treats that shell by name."]}, "notes": ["Our DFT code calculated the response to a field and the vibrations at Γ by perturbation theory in HSEsol, for the relaxed crystal."], "values": {"electronic_permittivity": 3.06, "static_permittivity": 8.2, "refractive_index": 1.749, "birefringence": 0.09, "lowest_optical_vibration_at_Γ_in_cm⁻¹": 123, "highest_vibration_at_Γ_without_the_longitudinal_shift_in_cm⁻¹": 1101, "highest_vibration_at_Γ_with_the_longitudinal_shift_in_cm⁻¹": 1228}, "structure": {"origin_choice": 2, "cell": {"a": 6.76, "c": 5.902}, "sites": [["Tm", "4a", 0, 0.75, 0.125], ["P", "4b", 0, 0.25, 0.375], ["O", "16h", 0, 0.0734, 0.2123]], "relaxed_in": "HSEsol", "starting_structure": "a measured one from the Crystallography Open Database"}, "notes_on_the_results": {"notes": ["Electronic permittivity ε∞, with the ions held: 2.95 in the plane of a and b and 3.27 along c, with a mean of 3.06. Well below the gap and above the vibrations, the mean gives a refractive index of 1.749, and the birefringence is 0.090, with the higher index for a field along c.", "Born charges in e, as means over directions: Tm +3.88, P +3.73 (principal values +3.42, +3.42 and +4.36), O −1.90 (principal values −2.86, −1.79 and −1.05).", "Static permittivity, with the ions free and the cell held: 7.84 in the plane of a and b and 9.02 along c, with a mean of 8.23. Of the 5.17 that the ions add to the mean, 2.43 comes from the vibration at 208 cm⁻¹ (kinetic energy 49% O, 34% Tm and 17% P), 1.54 from that at 272 cm⁻¹ (55% O, 35% Tm and 10% P) and 0.50 from that at 1024 cm⁻¹ (59% O and 41% P). The polar vibrations' mean frequency, weighted by what each adds and taken over inverse squares, is 254 cm⁻¹.", "Optical vibrations at Γ, without the longitudinal shift, run from 123 to 1101 cm⁻¹, and number 33. The lowest one's kinetic energy is 100% O, and the highest one's 61% O and 39% P. With the field that a long polar wave brings, the highest frequency in any direction is 1228 cm⁻¹, and that vibration's kinetic energy is 53% O and 47% P."]}, "run_times": {"this_calculation": ["Our DFT code, HSEsol DFPT Γ-point phonons with their ground state (12 atoms, 4×4×4 k-mesh): 6.0 min on 16 vCPUs (AMD EPYC).", "Our DFT code, HSEsol single point (12 atoms, 3×3×3 k-mesh): 18 s on 16 vCPUs (Intel Xeon).", "Our DFT code, HSEsol DFPT permittivity and Born charges with their ground state (12 atoms, 3×3×3 k-mesh, 4×4×4 k-mesh for the field's response in a reduced basis, 3×3×3 k-mesh for the exact exchange in that response): 6.0 min on 16 vCPUs (AMD EPYC).", "Together these used 3.3 vCPU-hours."]}}